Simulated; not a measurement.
{"series": "Responses to fields and strains: AlN with n Zn on cation sites and n Ti on cation sites, in a cell of 48 formula units, stress-free", "what_changes": "the number n", "about": "These values are gathered from the members' own records, and the series may have further members that aren't given here. A pair of members is compared in the methods that have both. The methods disagree on it if two put it in opposite orders, each by more than any stated margin, and it's otherwise too close to tell if one is within that margin. Signs are counted likewise. A percentage is null where the mean size is within the margin. Agreement between methods doesn't show that they're right.", "quantities": [{"quantity": "the wurtzite phase's static permittivity along c", "methods_and_checks": ["DFT, for one domain at 0 K, from structures that the learned potential PET-MAD proposed. Each functional has its own relaxations. Against measurements, the static permittivity of stress-free cells in r²SCAN+rVV10 had errors of −35 to +15% (9 values) in AlN and its alloys."], "members": [{"member": "n = 0 (Al48N48)", "r²SCAN+rVV10": 9.15, "r²SCAN": 9.17, "PBEsol": 9.79, "LDA": 9.53, "HSE06": 9.15}, {"member": "n = 2 (Al44Zn2Ti2N48)", "r²SCAN+rVV10": 9.91, "r²SCAN": 9.94, "PBEsol": 10.63, "LDA": 10.35, "HSE06": 9.88}, {"member": "n = 4 (Al40Zn4Ti4N48)", "r²SCAN+rVV10": 11.44, "r²SCAN": 11.48, "PBEsol": 12.3, "LDA": 12.01, "HSE06": 11.36}, {"member": "n = 6 (Al36Zn6Ti6N48)", "r²SCAN+rVV10": 12.0, "r²SCAN": 12.04, "PBEsol": 12.97, "LDA": 12.68, "HSE06": 11.86}, {"member": "n = 8 (Al32Zn8Ti8N48)", "r²SCAN+rVV10": 12.3, "r²SCAN": 12.35, "PBEsol": 13.28, "LDA": 12.98, "HSE06": 12.12}, {"member": "n = 12 (Al24Zn12Ti12N48)", "r²SCAN+rVV10": 13.2, "r²SCAN": 13.25, "PBEsol": 14.27, "LDA": 13.96, "HSE06": 12.97}], "agreement": {"margin": 0.05, "all methods": {"on_each_member's_sign": {"agree": 6, "disagree": 0}, "on_each_pair's_order": {"agree": 15, "disagree": 0}}, "r²SCAN against r²SCAN+rVV10": {"on_each_member's_sign": {"agree": 6, "disagree": 0}, "on_each_pair's_order": {"agree": 15, "disagree": 0}, "mean_difference": 0.0383, "mean_absolute_difference_as_percent_of_the_mean_size": 0.3, "mean_absolute_difference_in_changes_between_members_as_percent_of_their_mean_size": 0.8}, "PBEsol against r²SCAN+rVV10": {"on_each_member's_sign": {"agree": 6, "disagree": 0}, "on_each_pair's_order": {"agree": 15, "disagree": 0}, "mean_difference": 0.873, "mean_absolute_difference_as_percent_of_the_mean_size": 7.7, "mean_absolute_difference_in_changes_between_members_as_percent_of_their_mean_size": 10.9}, "LDA against r²SCAN+rVV10": {"on_each_member's_sign": {"agree": 6, "disagree": 0}, "on_each_pair's_order": {"agree": 15, "disagree": 0}, "mean_difference": 0.585, "mean_absolute_difference_as_percent_of_the_mean_size": 5.2, "mean_absolute_difference_in_changes_between_members_as_percent_of_their_mean_size": 9.8}, "HSE06 against r²SCAN+rVV10": {"on_each_member's_sign": {"agree": 6, "disagree": 0}, "on_each_pair's_order": {"agree": 15, "disagree": 0}, "mean_difference": -0.11, "mean_absolute_difference_as_percent_of_the_mean_size": 1.0, "mean_absolute_difference_in_changes_between_members_as_percent_of_their_mean_size": 5.9}}}, {"quantity": "the wurtzite phase's e33, in C/m²", "methods_and_checks": ["DFT, for one domain at 0 K, from structures that the learned potential PET-MAD proposed. Each functional has its own relaxations. Against measurements, the constants e of stress-free cells in r²SCAN+rVV10 had errors of −13 to +24% (14 values) in AlN and its alloys."], "members": [{"member": "n = 0 (Al48N48)", "r²SCAN+rVV10": 1.51, "r²SCAN": 1.46, "PBEsol": 1.59, "LDA": 1.64, "HSE06": 1.53}, {"member": "n = 2 (Al44Zn2Ti2N48)", "r²SCAN+rVV10": 1.54, "r²SCAN": 1.49, "PBEsol": 1.62, "LDA": 1.69, "HSE06": 1.56}, {"member": "n = 4 (Al40Zn4Ti4N48)", "r²SCAN+rVV10": 1.74, "r²SCAN": 1.67, "PBEsol": 1.83, "LDA": 1.92, "HSE06": 1.75}, {"member": "n = 6 (Al36Zn6Ti6N48)", "r²SCAN+rVV10": 1.75, "r²SCAN": 1.67, "PBEsol": 1.84, "LDA": 1.96, "HSE06": 1.71}, {"member": "n = 8 (Al32Zn8Ti8N48)", "r²SCAN+rVV10": 1.61, "r²SCAN": 1.53, "PBEsol": 1.7, "LDA": 1.81, "HSE06": 1.57}, {"member": "n = 12 (Al24Zn12Ti12N48)", "r²SCAN+rVV10": 1.59, "r²SCAN": 1.5, "PBEsol": 1.67, "LDA": 1.79, "HSE06": 1.52}], "agreement": {"margin": 0.015, "all methods": {"on_each_member's_sign": {"agree": 6, "disagree": 0}, "on_each_pair's_order": {"agree": 11, "disagree": 2, "too_close_to_tell": 2}}, "r²SCAN against r²SCAN+rVV10": {"on_each_member's_sign": {"agree": 6, "disagree": 0}, "on_each_pair's_order": {"agree": 13, "disagree": 0, "too_close_to_tell": 2}, "mean_difference": -0.07, "mean_absolute_difference_as_percent_of_the_mean_size": 4.3, "mean_absolute_difference_in_changes_between_members_as_percent_of_their_mean_size": 16.5}, "PBEsol against r²SCAN+rVV10": {"on_each_member's_sign": {"agree": 6, "disagree": 0}, "on_each_pair's_order": {"agree": 14, "disagree": 0, "too_close_to_tell": 1}, "mean_difference": 0.085, "mean_absolute_difference_as_percent_of_the_mean_size": 5.2, "mean_absolute_difference_in_changes_between_members_as_percent_of_their_mean_size": 4.9}, "LDA against r²SCAN+rVV10": {"on_each_member's_sign": {"agree": 6, "disagree": 0}, "on_each_pair's_order": {"agree": 14, "disagree": 0, "too_close_to_tell": 1}, "mean_difference": 0.178, "mean_absolute_difference_as_percent_of_the_mean_size": 11.0, "mean_absolute_difference_in_changes_between_members_as_percent_of_their_mean_size": 31.3}, "HSE06 against r²SCAN+rVV10": {"on_each_member's_sign": {"agree": 6, "disagree": 0}, "on_each_pair's_order": {"agree": 11, "disagree": 1, "too_close_to_tell": 3}, "mean_difference": -0.0167, "mean_absolute_difference_as_percent_of_the_mean_size": 2.1, "mean_absolute_difference_in_changes_between_members_as_percent_of_their_mean_size": 37.4}}}, {"quantity": "the wurtzite phase's d33 with its plane clamped, in pm/V", "methods_and_checks": ["DFT, for one domain at 0 K, from structures that the learned potential PET-MAD proposed. Each functional has its own relaxations. Against measurements, the constants d of stress-free cells in r²SCAN+rVV10 had errors of −22 to +28% (9 values) in AlN and its alloys."], "members": [{"member": "n = 0 (Al48N48)", "r²SCAN+rVV10": 3.92, "r²SCAN": 3.81, "PBEsol": 4.48, "LDA": 4.43, "HSE06": 4.02}, {"member": "n = 2 (Al44Zn2Ti2N48)", "r²SCAN+rVV10": 4.28, "r²SCAN": 4.14, "PBEsol": 4.89, "LDA": 4.87, "HSE06": 4.36}, {"member": "n = 4 (Al40Zn4Ti4N48)", "r²SCAN+rVV10": 5.24, "r²SCAN": 5.05, "PBEsol": 6.02, "LDA": 6.03, "HSE06": 5.34}, {"member": "n = 6 (Al36Zn6Ti6N48)", "r²SCAN+rVV10": 5.77, "r²SCAN": 5.49, "PBEsol": 6.61, "LDA": 6.76, "HSE06": 5.68}, {"member": "n = 8 (Al32Zn8Ti8N48)", "r²SCAN+rVV10": 5.42, "r²SCAN": 5.15, "PBEsol": 6.2, "LDA": 6.35, "HSE06": 5.3}, {"member": "n = 12 (Al24Zn12Ti12N48)", "r²SCAN+rVV10": 5.93, "r²SCAN": 5.56, "PBEsol": 6.71, "LDA": 6.92, "HSE06": 5.69}], "agreement": {"margin": 0.05, "all methods": {"on_each_member's_sign": {"agree": 6, "disagree": 0}, "on_each_pair's_order": {"agree": 13, "disagree": 0, "too_close_to_tell": 2}}, "r²SCAN against r²SCAN+rVV10": {"on_each_member's_sign": {"agree": 6, "disagree": 0}, "on_each_pair's_order": {"agree": 15, "disagree": 0}, "mean_difference": -0.227, "mean_absolute_difference_as_percent_of_the_mean_size": 4.5, "mean_absolute_difference_in_changes_between_members_as_percent_of_their_mean_size": 12.2}, "PBEsol against r²SCAN+rVV10": {"on_each_member's_sign": {"agree": 6, "disagree": 0}, "on_each_pair's_order": {"agree": 15, "disagree": 0}, "mean_difference": 0.725, "mean_absolute_difference_as_percent_of_the_mean_size": 14.2, "mean_absolute_difference_in_changes_between_members_as_percent_of_their_mean_size": 13.0}, "LDA against r²SCAN+rVV10": {"on_each_member's_sign": {"agree": 6, "disagree": 0}, "on_each_pair's_order": {"agree": 15, "disagree": 0}, "mean_difference": 0.8, "mean_absolute_difference_as_percent_of_the_mean_size": 15.7, "mean_absolute_difference_in_changes_between_members_as_percent_of_their_mean_size": 25.4}, "HSE06 against r²SCAN+rVV10": {"on_each_member's_sign": {"agree": 6, "disagree": 0}, "on_each_pair's_order": {"agree": 13, "disagree": 0, "too_close_to_tell": 2}, "mean_difference": -0.0283, "mean_absolute_difference_as_percent_of_the_mean_size": 2.4, "mean_absolute_difference_in_changes_between_members_as_percent_of_their_mean_size": 17.2}}}, {"quantity": "the wurtzite phase's thickness coupling kt², in %", "methods_and_checks": ["DFT, for one domain at 0 K, from structures that the learned potential PET-MAD proposed. Each functional has its own relaxations. Against measurements, the coupling of stress-free cells in r²SCAN+rVV10 had errors of −4 to +94% (7 values) in AlN and its alloys."], "members": [{"member": "n = 0 (Al48N48)", "r²SCAN+rVV10": 6.8, "r²SCAN": 6.4, "PBEsol": 7.6, "LDA": 7.9, "HSE06": 7.1}, {"member": "n = 2 (Al44Zn2Ti2N48)", "r²SCAN+rVV10": 7.0, "r²SCAN": 6.6, "PBEsol": 7.8, "LDA": 8.2, "HSE06": 7.2}, {"member": "n = 4 (Al40Zn4Ti4N48)", "r²SCAN+rVV10": 8.2, "r²SCAN": 7.7, "PBEsol": 9.2, "LDA": 9.8, "HSE06": 8.5}, {"member": "n = 6 (Al36Zn6Ti6N48)", "r²SCAN+rVV10": 8.7, "r²SCAN": 7.9, "PBEsol": 9.6, "LDA": 10.6, "HSE06": 8.5}, {"member": "n = 8 (Al32Zn8Ti8N48)", "r²SCAN+rVV10": 7.4, "r²SCAN": 6.7, "PBEsol": 8.2, "LDA": 9.1, "HSE06": 7.2}, {"member": "n = 12 (Al24Zn12Ti12N48)", "r²SCAN+rVV10": 7.5, "r²SCAN": 6.6, "PBEsol": 8.1, "LDA": 9.1, "HSE06": 7.0}], "agreement": {"margin": 0.15, "all methods": {"on_each_member's_sign": {"agree": 6, "disagree": 0}, "on_each_pair's_order": {"agree": 8, "disagree": 1, "too_close_to_tell": 6}}, "r²SCAN against r²SCAN+rVV10": {"on_each_member's_sign": {"agree": 6, "disagree": 0}, "on_each_pair's_order": {"agree": 12, "disagree": 0, "too_close_to_tell": 3}, "mean_difference": -0.617, "mean_absolute_difference_as_percent_of_the_mean_size": 8.1, "mean_absolute_difference_in_changes_between_members_as_percent_of_their_mean_size": 29.5}, "PBEsol against r²SCAN+rVV10": {"on_each_member's_sign": {"agree": 6, "disagree": 0}, "on_each_pair's_order": {"agree": 14, "disagree": 0, "too_close_to_tell": 1}, "mean_difference": 0.817, "mean_absolute_difference_as_percent_of_the_mean_size": 10.7, "mean_absolute_difference_in_changes_between_members_as_percent_of_their_mean_size": 17.4}, "LDA against r²SCAN+rVV10": {"on_each_member's_sign": {"agree": 6, "disagree": 0}, "on_each_pair's_order": {"agree": 14, "disagree": 0, "too_close_to_tell": 1}, "mean_difference": 1.52, "mean_absolute_difference_as_percent_of_the_mean_size": 20.0, "mean_absolute_difference_in_changes_between_members_as_percent_of_their_mean_size": 41.7}, "HSE06 against r²SCAN+rVV10": {"on_each_member's_sign": {"agree": 6, "disagree": 0}, "on_each_pair's_order": {"agree": 8, "disagree": 1, "too_close_to_tell": 6}, "mean_difference": -0.0167, "mean_absolute_difference_as_percent_of_the_mean_size": 3.7, "mean_absolute_difference_in_changes_between_members_as_percent_of_their_mean_size": 44.7}}}, {"quantity": "the wurtzite phase's C33, in GPa", "methods_and_checks": ["DFT, for one domain at 0 K, from structures that the learned potential PET-MAD proposed. Each functional has its own relaxations. Against measurements, the stiffness of stress-free cells in r²SCAN+rVV10 had errors of −16 to +14% (19 values) in AlN and its alloys."], "members": [{"member": "n = 0 (Al48N48)", "r²SCAN+rVV10": 384.0, "r²SCAN": 384.0, "PBEsol": 354.0, "LDA": 371.0, "HSE06": 381.0}, {"member": "n = 2 (Al44Zn2Ti2N48)", "r²SCAN+rVV10": 361.0, "r²SCAN": 361.0, "PBEsol": 332.0, "LDA": 348.0, "HSE06": 358.0}, {"member": "n = 4 (Al40Zn4Ti4N48)", "r²SCAN+rVV10": 331.0, "r²SCAN": 331.0, "PBEsol": 304.0, "LDA": 318.0, "HSE06": 328.0}, {"member": "n = 6 (Al36Zn6Ti6N48)", "r²SCAN+rVV10": 303.0, "r²SCAN": 304.0, "PBEsol": 279.0, "LDA": 290.0, "HSE06": 302.0}, {"member": "n = 8 (Al32Zn8Ti8N48)", "r²SCAN+rVV10": 297.0, "r²SCAN": 298.0, "PBEsol": 274.0, "LDA": 286.0, "HSE06": 296.0}, {"member": "n = 12 (Al24Zn12Ti12N48)", "r²SCAN+rVV10": 268.0, "r²SCAN": 269.0, "PBEsol": 248.0, "LDA": 258.0, "HSE06": 267.0}], "agreement": {"margin": 1.5, "all methods": {"on_each_member's_sign": {"agree": 6, "disagree": 0}, "on_each_pair's_order": {"agree": 15, "disagree": 0}}, "r²SCAN against r²SCAN+rVV10": {"on_each_member's_sign": {"agree": 6, "disagree": 0}, "on_each_pair's_order": {"agree": 15, "disagree": 0}, "mean_difference": 0.5, "mean_absolute_difference_as_percent_of_the_mean_size": 0.2, "mean_absolute_difference_in_changes_between_members_as_percent_of_their_mean_size": 1.1}, "PBEsol against r²SCAN+rVV10": {"on_each_member's_sign": {"agree": 6, "disagree": 0}, "on_each_pair's_order": {"agree": 15, "disagree": 0}, "mean_difference": -25.5, "mean_absolute_difference_as_percent_of_the_mean_size": 7.9, "mean_absolute_difference_in_changes_between_members_as_percent_of_their_mean_size": 8.9}, "LDA against r²SCAN+rVV10": {"on_each_member's_sign": {"agree": 6, "disagree": 0}, "on_each_pair's_order": {"agree": 15, "disagree": 0}, "mean_difference": -12.2, "mean_absolute_difference_as_percent_of_the_mean_size": 3.8, "mean_absolute_difference_in_changes_between_members_as_percent_of_their_mean_size": 2.6}, "HSE06 against r²SCAN+rVV10": {"on_each_member's_sign": {"agree": 6, "disagree": 0}, "on_each_pair's_order": {"agree": 15, "disagree": 0}, "mean_difference": -2.0, "mean_absolute_difference_as_percent_of_the_mean_size": 0.6, "mean_absolute_difference_in_changes_between_members_as_percent_of_their_mean_size": 2.2}}}]}